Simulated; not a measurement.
{"formula": "CuGaSeS", "space_group": "I2_12_12_1", "property": "band gap under pressure", "method": {"name": "r²SCAN, from cells of slightly less and more volume with the shape and atoms relaxed, at 0 K", "program": "dft", "known_error": "In our tests of r²SCAN on nine mostly stiff crystals without moments, the gap's dE/d ln V was on average 1.0 eV from the measured one and its dE/dP 7 meV per GPa, though a soft crystal's error per GPa can be many times that."}, "notes": ["The remaining notes are on the crystal's structure and ground state.", "r²SCAN puts Cu's and Ag's filled d levels too high, so such a compound's gap is typically 0.6 to 1.1 eV too narrow, and can close."], "values": {"gap_slope_with_pressure_meV_per_GPa": 64.4, "gap_slope_with_log_volume_eV": -4.97, "least_direct_gap_slope_with_log_volume_eV": -4.97, "hydrostatic_bulk_modulus_GPa": 77.3}, "structure": {"cell": {"a": 5.437, "b": 5.476, "c": 10.821}, "sites": [["Cu", "4c", 0, 0.25, 0.11], ["Ga", "4c", 0, 0.25, 0.6216], ["Se", "4a", 0.7593, 0, 0.25], ["S", "4b", 0.25, 0.9949, 0]], "relaxed_in": "r²SCAN", "starting_structure": "a calculated one from the Materials Project"}, "ground_state": {"method": "r²SCAN", "program": "dft", "energy_above_hull_meV_per_atom": 8, "band_gap_eV": 0.91, "magnetic_order": "none"}, "notes_on_the_results": {"notes": ["With 2% less and more volume (steps of 0.02 in ln V), and the shape and atoms relaxed, the pressure changes by +1.62 and −1.47 GPa, which is a bulk modulus of 77.3 GPa. Each 1% of volume changes a by 0.35%, b by 0.33% and c by 0.32%.", "The r²SCAN gap changes by +101 meV when squeezed and by −98 meV when stretched, so dE/d ln V is −4.97 eV and dE/dP is 64.4 meV per GPa.", "The gap stays direct, so the least direct gap has nearly the same slope."]}, "run_times": {"this_property": ["r²SCAN relaxation in a fixed cell, 6 runs (8 atoms, 245 k-points): from 10 s (1 step) to 32 s (5 steps) on 16 vCPUs (AMD EPYC), summing to 1.9 min.", "r²SCAN single point with band energies, 3 runs (8 atoms, bands at 30 k-points): from 13 s (72 k-points) to 18 s (128 k-points) on 4 vCPUs (AMD EPYC), summing to 49 s.", "Together these used 33 vCPU-minutes."]}}